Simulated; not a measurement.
{"formula": "ZnHfO3", "space_group": "R-3c", "property": "relaxed structure and formation energy", "method": {"name": "r²SCAN", "program": "dft", "known_error": "On oxides and halides in our tests, it missed measured formation enthalpies by 0.07 eV per atom and volumes by 1% on average. Its competing phases and elements may have used one too. Put on one zero, their energies agreed within 0.13 meV per atom in nine of ten, but about one magnetic run in fifty ended in another state."}, "notes": ["The values with spin–orbit coupling rest on a further run, with no atom moved. All the others leave it out.", "The hull is built from a list of measured and predicted phases of these elements, in the same method. Most of those were relaxed by a learned potential and then loosely by DFT, which in a few left the potential's cell as it was.", "In our tests the cohesive energies of 22 transition metals missed by 0.4 eV per atom on average, and a compound carries its elements' errors in proportion.", "The formation energy is relative to hcp Zn, hcp Hf and O₂ molecules.", "Our list of phases has no other structure of this formula, so none was compared.", "The gap in r²SCAN is typically 20 to 30% too narrow, by our tests."], "caution": "Some of these results are doubtful; see the notes after them.", "structure": {"cell": {"a": 5.321, "c": 14.444}, "sites": [["Zn", "6a", 0, 0, 0.25], ["Hf", "6b", 0, 0, 0], ["O", "18e", 0.3599, 0, 0.25]], "relaxed_in": "r²SCAN", "before_relaxation": {"source": "a calculated one from the Open Quantum Materials Database", "space_group": "R-3c", "cell": {"a": 5.341, "c": 14.248}, "sites": [["Zn", "6a", 0, 0, 0.25], ["Hf", "6b", 0, 0, 0], ["O", "18e", 0.3622, 0, 0.25]]}}, "values": {"formation_energy_eV_per_atom": -2.857, "energy_above_hull_meV_per_atom": 79, "cohesive_energy_eV_per_atom": 6.13, "band_gap_eV": 4.12, "gap_is_direct": false, "least_direct_gap_eV": 4.13, "density_g_per_cm3": 8.21, "volume_Å3_per_atom": 11.8, "magnetic_order": "none", "formation_energy_with_spin_orbit_eV_per_atom": -2.855, "band_gap_with_spin_orbit_eV": 4.11, "least_direct_gap_with_spin_orbit_eV": 4.11, "dimensions_of_bonding": 3, "is_polar": false, "nearest_neighbours_Å": {"Zn–O": 1.91, "Hf–O": 2.09}, "neighbours": {"Zn": "3 O at 1.91 Å [ZnO₃ trigonal plane]", "Hf": "6 O at 2.09 Å [HfO₆ octahedron]", "O": "1 Zn at 1.91 Å and 2 Hf at 2.09 Å"}, "shortest_distances_of_other_pairs_Å": {"Zn–Hf": 3.3, "Zn–Zn": 3.9, "Hf–Hf": 3.9}, "lowest_mixture_of_other_formulas": [{"formula": "HfO2", "space_group": "P2_1/c", "share_of_atoms": 0.6, "formation_energy_eV_per_atom": -3.802, "structure_is_from": "the Materials Project"}, {"formula": "ZnO", "space_group": "P6_3mc", "share_of_atoms": 0.4, "formation_energy_eV_per_atom": -1.636, "structure_is_from": "the Materials Project"}], "energy_above_that_mixture_meV_per_atom": 79}, "notes_on_the_results": {"notes": ["A learned potential took the relaxation's first steps, and DFT finished it. Its relaxation looked for no distortion of lower symmetry, except any that an order of spins or orbitals brings. A separate calculation of its harmonic phonons, in the same method, gave an imaginary mode. That may mean that the crystal would distort at 0 K. These values are for the structure as given.", "Through its 3 O, Zn shares corners with 6 Hf. Through its 6 O, Hf shares corners with 6 Zn and 6 Hf (Hf–O–Hf 138°).", "No moments survive from a start with parallel spins.", "The band gap is indirect, from a point near k = (0, 0.04, 0.48) to Γ. At their nearest, the two edges' k-points lie 0.21 Å⁻¹ apart. The least direct gap lies at Γ. Here k is in the reciprocal axes of the conventional cell."]}, "run_times": {"relaxation_and_ground_state": ["The learned potential PET-MAD, first guess at the structure, which DFT may not use (10 atoms): 10 s on 4 vCPUs (AMD EPYC).", "r²SCAN single point, 3 runs (10 atoms): from 3 s (4×4×4 k-mesh) to 10 s (108 k-points, spin-polarised) on 4 vCPUs, summing to 19 s.", "r²SCAN relaxation (10 atoms, 108 k-points, 6 steps): 6 s on 4 vCPUs (AMD EPYC 9R45).", "r²SCAN single point with band energies, 2 runs (10 atoms, 108 k-points): 6 s (bands at 66 k-points) and 7 s (bands at 10 k-points) on 4 vCPUs.", "r²SCAN+SOC single point with band energies (10 atoms, 4×4×4 k-mesh, bands at 9 k-points): 9 s on 4 vCPUs (AMD EPYC 9R45).", "Together these used 3.8 vCPU-minutes."]}}